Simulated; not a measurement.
{"formula": "Sr2CoInO5", "space_group": "Cmc2_1", "property": "altermagnetism and spin splitting", "method": {"name": "r²SCAN+U (U = 2.3 eV on Co)", "program": "dft", "known_error": "Its classing of a given order agreed with a second analysis for all 137 antiferromagnets in our tests, so it is as sure as the calculated order and structure."}, "notes": ["The remaining notes are on the crystal's structure and ground state.", "In our tests on oxides, the gap in r²SCAN with a U missed measured ones by 0.5 eV on average, and was about as often too wide as too narrow.", "r²SCAN+U can choose the wrong magnetic order, or give one to a crystal that really has none."], "values": {"is_altermagnet": false, "largest_spin_moment_within_a_sphere_μB": 2.75, "best_other_order_less_best_altermagnet_meV_per_magnetic_atom": -87}, "structure": {"cell": {"a": 3.363, "b": 13.757, "c": 10.562}, "sites": [["Sr", "4a", 0, 0.1057, 0], ["Sr", "4a", 0, 0.1447, 0.3711], ["Co", "4a", 0, 0.4731, 0.2341], ["In", "4a", 0, 0.2089, 0.6618], ["O", "4a", 0, 0.0463, 0.6494], ["O", "4a", 0, 0.2841, 0.0259], ["O", "4a", 0, 0.3237, 0.2928], ["O", "4a", 0, 0.3672, 0.6822], ["O", "4a", 0, 0.492, 0.8958]], "relaxed_in": "r²SCAN+U (U = 2.3 eV on Co)", "starting_structure": "a calculated one from the Alexandria database"}, "ground_state": {"method": "r²SCAN+U", "program": "dft", "energy_above_hull_meV_per_atom": 63, "magnetic_order": "antiferromagnetic"}, "notes_on_the_results": {"notes": ["In the calculated order, spins are opposed in all of the Co–Co pairs at 3.36 Å. The real crystal's pattern can be another.", "It isn't an altermagnet, since a translation takes one spin's atoms to the other's, which makes the two spins' bands the same at every k-point. Of the orders that were searched, the best altermagnet lies 87 meV per Co higher. That compares the best order of each sort on the structure and k-points of the search's rougher runs, and so leaves out what each gains by relaxing."]}}